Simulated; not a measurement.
{"formula": "MoS2", "space_group": "R3m", "property": "self-trapping of a carrier as a small polaron", "of": {"carrier": "hole"}, "method": {"name": "r²SCAN+rVV10 supercell at one k-point, searched from several distortions in PBEsol, with the carrier's self-interaction avoided by taking its energy from an orbital of the distorted, neutral cell and its forces from a run with a twentieth of it", "program": "VASP 6.6.1, with our DFT code for the permittivities", "known_error": "In 34 cases in oxides and halides, of which only three were free holes, it agreed with measurement on whether a carrier traps itself."}, "notes": ["A starting distortion around a single atom was calculated for Mo and S."], "caution": "The crystal's structure or ground state is in some doubt; see the notes after the results.", "values": {"trapping_energy_eV": 0.0}, "structure": {"cell": {"a": 3.175, "c": 18.582}, "sites": [["Mo", "3a", 0, 0, 0], ["S", "3a", 0, 0, 0.2497], ["S", "3a", 0, 0, 0.417]], "relaxed_in": "r²SCAN+rVV10", "starting_structure": "a measured one from the Crystallography Open Database"}, "ground_state": {"method": "r²SCAN+rVV10", "program": "our DFT code", "energy_above_hull_meV_per_atom": 0, "magnetic_order": "none"}, "notes_on_the_results": {"notes": ["The supercell has 48 atoms, and its images lie 9.6 Å apart. In that cell, at one mean-value k-point, away from Γ, VASP relaxed six starting distortions with PBEsol, in which none bound the hole, and then the likeliest of them with r²SCAN+rVV10. In r²SCAN+rVV10, at that k-point, the undistorted cell's highest filled orbital is 70% on Mo and 30% on S, counting only what lies within spheres about the atoms.", "No self-trapped hole was found. From the likeliest starting structure it spread too far to count as localised in both functionals, even when the forces that it exerts on the atoms were artificially increased. So the trapping energy is given as 0. A large polaron, wider than the cell, isn't ruled out.", "The remaining notes are on the crystal's structure and ground state.", "At its size, the gap in r²SCAN+rVV10 is typically 20 to 40% too narrow, by our tests, and can be under half the real one."]}, "run_times": {"this_property": ["Our DFT code, r²SCAN single point, 2 runs (3 atoms): 2 s (196 k-points) and 3 s (722 k-points) on 4 vCPUs (AMD EPYC).", "Our DFT code, r²SCAN single point with band energies, 2 runs (3 atoms, 196 k-points): 6 s (bands at 38 k-points) and 9 s (bands at 151 k-points) on 4 vCPUs (AMD EPYC).", "Our DFT code, r²SCAN DFPT Γ-point phonons, permittivity and Born charges with their ground state (3 atoms, 338 k-points, further k-points of its own for the field's response): 28 s on 4 vCPUs (AMD EPYC)."]}}